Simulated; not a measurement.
{"material": "amorphous Zr₀.₉Er₀.₁O₁.₆₇N₀.₁₉ on GaN", "family": "amorphous insulators on GaN and silicon carbide", "design": {"channel": "GaN", "host": "Zr", "guest": "Er", "share": 0.1, "nitrogen": 0.1}, "what": "one periodic stack of amorphous Zr₀.₉Er₀.₁O₁.₆₇N₀.₁₉ and GaN(0001), with two interfaces", "formula": "Er4Ga120Zr34H18N128O71", "method": "Quenched from the melt with the learned potential PET-MAD, and partly relaxed in r²SCAN (our DFT code) with the channel's inner planes held. The barriers use this stack's line-up, HSE06 edges for the channel, and dielectric-dependent PBE0 edges for the vibrating glass. The channel is two mirrored halves, whose backs are capped with hydrogen and face each other across a gap.", "check_against_measurements": {"summary": "Barriers for holes were compared with 18 photoemission values from three groups, mostly of simple oxides on GaN. A change of insulator within one group's values was 0.63 eV off, against 1.03 eV for predicting no change, but among the metal oxides alone it was hardly better than predicting no change. Barriers for electrons failed the same check (1.6 eV off, no better than no change), and oxynitrides, the interface's own dipole and the other properties are unchecked.", "properties": {"barrier for holes": {"bar": "missed, with an error in a change of 0.63 eV, where 0.5 was allowed and predicting no change gives 1.03", "least_change_taken_as_resolved": "0.65 eV"}}, "failed": {"barrier for electrons": "an error in a change of 1.63 eV, against a bar of 0.50 and 1.60 for predicting no change"}}, "known_limit": "Against 12 measured cases on GaN and SiC, ten of this method's conduction edges were within about 0.8 eV, as often high as low. MgO's was about 3 eV too low, and that of an oxide of Al and Ti 1.5 eV too high. So a change in the barrier for electrons between insulators was no better than predicting none. Where our DFT code holds a lanthanide's 4f shell in the core, it uses pslibrary's PAW files with an added f projector. That projector was set by agreement with VASP, so a repeat in VASP isn't wholly independent.", "caveats": ["The learned potential treated Er as Y. DFT has Er with its 4f shell in the core, so the edges leave out any 4f levels.", "By our own rule, a cell is partly crystallised if its cations' strongest Bragg peak is over half a perfect crystal's. Glassy ones have 0.15 to 0.4 of it, and some lie between.", "The hybrid's gaps of these glasses can miss those of real films by about 2 eV either way. Silica's is 9.9 eV against a measured 8.9 (Afanas'ev and Stesmans, 2000), and MgO's barriers on GaN are 2.3 eV for holes and 0.1 for electrons, against a measured 1.2 and 2.8 (Supardan and colleagues, 2019)."], "against_photoemission": "This very pair wasn't compared. In the check's ZrO₂ on GaN, the insulator's conduction edge over the channel's valence edge is 0.32 eV below one group's measured value, and the barrier for holes is 0.75 eV above one group's measured value. Nitrogen moves the valence edge, and this design may miss by another amount.", "quench_ps": 13.8, "partly_crystallised": false, "strongest_bragg_peak_of_the_cations": 0.345, "barriers_ev": {"electrons": 1.257, "holes": 0.188}, "r2scan_gap_at_one_k_point_ev": 1.401, "largest_force_left_ev_angstrom": 0.111, "structure_from_learned_potential": {"lattice_angstrom": [[9.567, 5.524, 0.0], [-9.567, 5.524, 0.0], [0.0, 0.0, 45.078]], "sites_fractional": [["Ga", 0.0007, 0.5001, 0.6218], ["Ga", 0.1704, 0.833, 0.6216], ["Ga", 0.9993, 0.9999, 0.6212], ["Ga", 0.1664, 0.3366, 0.6234], ["Ga", 0.3361, 0.6674, 0.6226], ["Ga", 0.3315, 0.1658, 0.6227], ["Ga", 0.4964, 0.4946, 0.6208], ["Ga", 0.6648, 0.8309, 0.6204], ["Ga", 0.5036, 0.0005, 0.6236], ["Ga", 0.6676, 0.3311, 0.6224], ["Ga", 0.8306, 0.6647, 0.6211], ["Ga", 0.8355, 0.1662, 0.6225], ["N", 0.1679, 0.6661, 0.6083], ["N", 0.3362, 0.0015, 0.6091], ["N", 0.1666, 0.1686, 0.6088], ["N", 0.3319, 0.4991, 0.6079], ["N", 0.4987, 0.8339, 0.6076], ["N", 0.5003, 0.3289, 0.6081], ["N", 0.6636, 0.663, 0.6075], ["N", 0.8335, 0.9986, 0.6078], ["N", 0.6676, 0.166, 0.6082], ["N", 0.8326, 0.4982, 0.6084], ["N", 0.0022, 0.8336, 0.6081], ["N", 0.0007, 0.3336, 0.6079], ["Ga", 0.167, 0.6664, 0.5648], ["Ga", 0.3344, 0.0005, 0.5652], ["Ga", 0.167, 0.1675, 0.565], ["Ga", 0.3326, 0.4998, 0.5648], ["Ga", 0.4993, 0.8335, 0.5647], ["Ga", 0.5003, 0.3324, 0.5647], ["Ga", 0.6662, 0.6662, 0.5644], ["Ga", 0.8335, 0.0002, 0.5645], ["Ga", 0.6666, 0.1664, 0.565], ["Ga", 0.8332, 0.4993, 0.5648], ["Ga", 0.0006, 0.8336, 0.5647], ["Ga", 0.0003, 0.3332, 0.5649], ["N", 0.0, 0.5, 0.5506], ["N", 0.1667, 0.8333, 0.5506], ["N", 0.0, 0.0, 0.5506], ["N", 0.1667, 0.3333, 0.5506], ["N", 0.3333, 0.6667, 0.5506], ["N", 0.3333, 0.1667, 0.5506], ["N", 0.5, 0.5, 0.5506], ["N", 0.6667, 0.8333, 0.5506], ["N", 0.5, 0.0, 0.5506], ["N", 0.6667, 0.3333, 0.5506], ["N", 0.8333, 0.6667, 0.5506], ["N", 0.8333, 0.1667, 0.5506], ["Ga", 0.0, 0.5, 0.5072], ["Ga", 0.1667, 0.8333, 0.5072], ["Ga", 0.0, 0.0, 0.5072], ["Ga", 0.1667, 0.3333, 0.5072], ["Ga", 0.3333, 0.6667, 0.5072], ["Ga", 0.3333, 0.1667, 0.5072], ["Ga", 0.5, 0.5, 0.5072], ["Ga", 0.6667, 0.8333, 0.5072], ["Ga", 0.5, 0.0, 0.5072], ["Ga", 0.6667, 0.3333, 0.5072], ["Ga", 0.8333, 0.6667, 0.5072], ["Ga", 0.8333, 0.1667, 0.5072], ["N", 0.1667, 0.6667, 0.493], ["N", 0.3333, 1.0, 0.493], ["N", 0.1667, 0.1667, 0.493], ["N", 0.3333, 0.5, 0.493], ["N", 0.5, 0.8333, 0.493], ["N", 0.5, 0.3333, 0.493], ["N", 0.6667, 0.6667, 0.493], ["N", 0.8333, 1.0, 0.493], ["N", 0.6667, 0.1667, 0.493], ["N", 0.8333, 0.5, 0.493], ["N", 0.0, 0.8333, 0.493], ["N", 1.0, 0.3333, 0.493], ["Ga", 0.1667, 0.6667, 0.4496], ["Ga", 0.3333, 1.0, 0.4496], ["Ga", 0.1667, 0.1667, 0.4496], ["Ga", 0.3333, 0.5, 0.4496], ["Ga", 0.5, 0.8333, 0.4496], ["Ga", 0.5, 0.3333, 0.4496], ["Ga", 0.6667, 0.6667, 0.4496], ["Ga", 0.8333, 1.0, 0.4496], ["Ga", 0.6667, 0.1667, 0.4496], ["Ga", 0.8333, 0.5, 0.4496], ["Ga", 0.0, 0.8333, 0.4496], ["Ga", 1.0, 0.3333, 0.4496], ["N", 0.0, 0.5, 0.4354], ["N", 0.1667, 0.8333, 0.4354], ["N", 0.0, 0.0, 0.4354], ["N", 0.1667, 0.3333, 0.4354], ["N", 0.3333, 0.6667, 0.4354], ["N", 0.3333, 0.1667, 0.4354], ["N", 0.5, 0.5, 0.4354], ["N", 0.6667, 0.8333, 0.4354], ["N", 0.5, 0.0, 0.4354], ["N", 0.6667, 0.3333, 0.4354], ["N", 0.8333, 0.6667, 0.4354], ["N", 0.8333, 0.1667, 0.4354], ["Ga", 0.0, 0.5, 0.392], ["Ga", 0.1667, 0.8333, 0.392], ["Ga", 0.0, 0.0, 0.392], ["Ga", 0.1667, 0.3333, 0.392], ["Ga", 0.3333, 0.6667, 0.392], ["Ga", 0.3333, 0.1667, 0.392], ["Ga", 0.5, 0.5, 0.392], ["Ga", 0.6667, 0.8333, 0.392], ["Ga", 0.5, 0.0, 0.392], ["Ga", 0.6667, 0.3333, 0.392], ["Ga", 0.8333, 0.6667, 0.392], ["Ga", 0.8333, 0.1667, 0.392], ["N", 0.1667, 0.6667, 0.3778], ["N", 0.3333, 1.0, 0.3778], ["N", 0.1667, 0.1667, 0.3778], ["N", 0.3333, 0.5, 0.3778], ["N", 0.5, 0.8333, 0.3778], ["N", 0.5, 0.3333, 0.3778], ["N", 0.6667, 0.6667, 0.3778], ["N", 0.8333, 1.0, 0.3778], ["N", 0.6667, 0.1667, 0.3778], ["N", 0.8333, 0.5, 0.3778], ["N", 0.0, 0.8333, 0.3778], ["N", 1.0, 0.3333, 0.3778], ["H", 0.3333, 1.0, 0.3551], ["H", 0.1667, 0.1667, 0.3551], ["H", 0.3333, 0.5, 0.3551], ["H", 0.5, 0.8333, 0.3551], ["H", 0.6667, 0.6667, 0.3551], ["H", 0.6667, 0.1667, 0.3551], ["H", 0.8333, 0.5, 0.3551], ["H", 0.0, 0.8333, 0.3551], ["H", 1.0, 0.3333, 0.3551], ["Ga", 0.9978, 0.498, 0.9978], ["Ga", 0.1639, 0.8339, 0.0079], ["Ga", 0.9972, 0.9981, 0.9987], ["Ga", 0.1636, 0.3306, 0.9998], ["Ga", 0.3298, 0.6716, 0.998], ["Ga", 0.3328, 0.1707, 0.0], ["Ga", 0.496, 0.5012, 0.0004], ["Ga", 0.6688, 0.8325, 0.0002], ["Ga", 0.501, 0.0018, 0.003], ["Ga", 0.6642, 0.3348, 0.0031], ["Ga", 0.8264, 0.6607, 0.9993], ["Ga", 0.8309, 0.168, 0.0009], ["N", 0.1626, 0.6652, 0.0141], ["N", 0.332, 0.0015, 0.0145], ["N", 0.163, 0.1644, 0.0146], ["N", 0.3281, 0.503, 0.0127], ["N", 0.4999, 0.8322, 0.0142], ["N", 0.4969, 0.335, 0.0154], ["N", 0.6652, 0.666, 0.0147], ["N", 0.8328, 0.0012, 0.0139], ["N", 0.6657, 0.1687, 0.016], ["N", 0.8353, 0.5009, 0.014], ["N", 0.9938, 0.829, 0.0143], ["N", 0.9992, 0.3348, 0.0141], ["Ga", 0.1662, 0.6642, 0.0581], ["Ga", 0.3347, 0.0021, 0.0587], ["Ga", 0.1659, 0.1664, 0.0574], ["Ga", 0.3325, 0.5003, 0.0569], ["Ga", 0.5002, 0.8322, 0.0575], ["Ga", 0.4994, 0.3338, 0.0581], ["Ga", 0.6665, 0.6665, 0.0577], ["Ga", 0.8334, 0.0003, 0.0573], ["Ga", 0.6676, 0.1674, 0.0586], ["Ga", 0.8347, 0.5008, 0.0575], ["Ga", 0.9971, 0.8329, 0.0583], ["Ga", 0.0002, 0.3337, 0.0573], ["N", 0.0, 0.5, 0.0718], ["N", 0.1667, 0.8333, 0.0718], ["N", 0.0, 0.0, 0.0718], ["N", 0.1667, 0.3333, 0.0718], ["N", 0.3333, 0.6667, 0.0718], ["N", 0.3333, 0.1667, 0.0718], ["N", 0.5, 0.5, 0.0718], ["N", 0.6667, 0.8333, 0.0718], ["N", 0.5, 0.0, 0.0718], ["N", 0.6667, 0.3333, 0.0718], ["N", 0.8333, 0.6667, 0.0718], ["N", 0.8333, 0.1667, 0.0718], ["Ga", 0.0, 0.5, 0.1152], ["Ga", 0.1667, 0.8333, 0.1152], ["Ga", 0.0, 0.0, 0.1152], ["Ga", 0.1667, 0.3333, 0.1152], ["Ga", 0.3333, 0.6667, 0.1152], ["Ga", 0.3333, 0.1667, 0.1152], ["Ga", 0.5, 0.5, 0.1152], ["Ga", 0.6667, 0.8333, 0.1152], ["Ga", 0.5, 0.0, 0.1152], ["Ga", 0.6667, 0.3333, 0.1152], ["Ga", 0.8333, 0.6667, 0.1152], ["Ga", 0.8333, 0.1667, 0.1152], ["N", 0.1667, 0.6667, 0.1294], ["N", 0.3333, 1.0, 0.1294], ["N", 0.1667, 0.1667, 0.1294], ["N", 0.3333, 0.5, 0.1294], ["N", 0.5, 0.8333, 0.1294], ["N", 0.5, 0.3333, 0.1294], ["N", 0.6667, 0.6667, 0.1294], ["N", 0.8333, 1.0, 0.1294], ["N", 0.6667, 0.1667, 0.1294], ["N", 0.8333, 0.5, 0.1294], ["N", 0.0, 0.8333, 0.1294], ["N", 1.0, 0.3333, 0.1294], ["Ga", 0.1667, 0.6667, 0.1728], ["Ga", 0.3333, 1.0, 0.1728], ["Ga", 0.1667, 0.1667, 0.1728], ["Ga", 0.3333, 0.5, 0.1728], ["Ga", 0.5, 0.8333, 0.1728], ["Ga", 0.5, 0.3333, 0.1728], ["Ga", 0.6667, 0.6667, 0.1728], ["Ga", 0.8333, 1.0, 0.1728], ["Ga", 0.6667, 0.1667, 0.1728], ["Ga", 0.8333, 0.5, 0.1728], ["Ga", 0.0, 0.8333, 0.1728], ["Ga", 1.0, 0.3333, 0.1728], ["N", 0.0, 0.5, 0.187], ["N", 0.1667, 0.8333, 0.187], ["N", 0.0, 0.0, 0.187], ["N", 0.1667, 0.3333, 0.187], ["N", 0.3333, 0.6667, 0.187], ["N", 0.3333, 0.1667, 0.187], ["N", 0.5, 0.5, 0.187], ["N", 0.6667, 0.8333, 0.187], ["N", 0.5, 0.0, 0.187], ["N", 0.6667, 0.3333, 0.187], ["N", 0.8333, 0.6667, 0.187], ["N", 0.8333, 0.1667, 0.187], ["Ga", 0.0, 0.5, 0.2305], ["Ga", 0.1667, 0.8333, 0.2305], ["Ga", 0.0, 0.0, 0.2305], ["Ga", 0.1667, 0.3333, 0.2305], ["Ga", 0.3333, 0.6667, 0.2305], ["Ga", 0.3333, 0.1667, 0.2305], ["Ga", 0.5, 0.5, 0.2305], ["Ga", 0.6667, 0.8333, 0.2305], ["Ga", 0.5, 0.0, 0.2305], ["Ga", 0.6667, 0.3333, 0.2305], ["Ga", 0.8333, 0.6667, 0.2305], ["Ga", 0.8333, 0.1667, 0.2305], ["N", 0.1667, 0.6667, 0.2447], ["N", 0.3333, 1.0, 0.2447], ["N", 0.1667, 0.1667, 0.2447], ["N", 0.3333, 0.5, 0.2447], ["N", 0.5, 0.8333, 0.2447], ["N", 0.5, 0.3333, 0.2447], ["N", 0.6667, 0.6667, 0.2447], ["N", 0.8333, 1.0, 0.2447], ["N", 0.6667, 0.1667, 0.2447], ["N", 0.8333, 0.5, 0.2447], ["N", 0.0, 0.8333, 0.2447], ["N", 1.0, 0.3333, 0.2447], ["H", 0.3333, 1.0, 0.2673], ["H", 0.1667, 0.1667, 0.2673], ["H", 0.3333, 0.5, 0.2673], ["H", 0.5, 0.8333, 0.2673], ["H", 0.6667, 0.6667, 0.2673], ["H", 0.6667, 0.1667, 0.2673], ["H", 0.8333, 0.5, 0.2673], ["H", 0.0, 0.8333, 0.2673], ["H", 1.0, 0.3333, 0.2673], ["Zr", 0.1542, 0.1795, 0.689], ["Zr", 0.3441, 0.4657, 0.7546], ["O", 0.3135, 0.7967, 0.8085], ["O", 0.7445, 0.4201, 0.7463], ["Zr", 0.6116, 0.4601, 0.9346], ["O", 0.9076, 0.7507, 0.7222], ["Zr", 0.1553, 0.1443, 0.8132], ["Zr", 0.5674, 0.6496, 0.8836], ["Zr", 0.7498, 0.7546, 0.8141], ["O", 0.013, 0.1418, 0.7224], ["O", 0.1128, 0.4665, 0.9008], ["O", 0.4183, 0.0768, 0.8611], ["O", 0.7346, 0.162, 0.7186], ["O", 0.4822, 0.4683, 0.6612], ["O", 0.5728, 0.2783, 0.9075], ["O", 0.7273, 0.6072, 0.9019], ["Zr", 0.8405, 0.3202, 0.6871], ["O", 0.4799, 0.7232, 0.8513], ["O", 0.9094, 0.7476, 0.8416], ["O", 0.5233, 0.0168, 0.9625], ["O", 0.8188, 0.2826, 0.9063], ["O", 0.3352, 0.6557, 0.6634], ["O", 0.3255, 0.1746, 0.6648], ["O", 0.4426, 0.5211, 0.7978], ["Zr", 0.7334, 0.6004, 0.7442], ["O", 0.5128, 0.9965, 0.6649], ["Zr", 0.6638, 0.1869, 0.8674], ["O", 0.6307, 0.5982, 0.8451], ["Zr", 0.8577, 0.4653, 0.7881], ["O", 0.8102, 0.9398, 0.8333], ["N", 0.4968, 0.2113, 0.7854], ["O", 0.8417, 0.682, 0.6613], ["O", 0.1379, 0.2997, 0.9589], ["Zr", 0.3681, 0.6445, 0.8143], ["Zr", 0.2241, 0.7394, 0.7624], ["O", 0.249, 0.8024, 0.8826], ["Zr", 0.412, 0.2519, 0.8781], ["O", 0.9967, 0.1806, 0.7993], ["Zr", 0.9696, 0.249, 0.7561], ["O", 0.0183, 0.5001, 0.9568], ["O", 0.8238, 0.7827, 0.7723], ["Er", 0.1384, 0.9165, 0.8646], ["N", 0.8285, 0.1639, 0.664], ["Er", 0.5275, 0.6447, 0.6907], ["O", 0.3086, 0.9435, 0.7562], ["O", 0.7607, 0.8562, 0.8957], ["O", 0.1843, 0.5086, 0.8347], ["Er", 0.1134, 0.6625, 0.918], ["O", 0.6693, 0.8285, 0.9587], ["O", 0.3119, 0.283, 0.7797], ["Zr", 0.8906, 0.0532, 0.8729], ["Er", 0.3488, 0.9312, 0.6989], ["Zr", 0.1736, 0.5422, 0.6919], ["N", 0.8607, 0.2076, 0.8523], ["Zr", 0.2993, 0.1268, 0.7514], ["O", 0.0016, 0.4923, 0.6633], ["Zr", 0.8636, 0.8083, 0.9301], ["O", 0.1737, 0.8342, 0.6635], ["O", 0.6501, 0.8268, 0.6609], ["N", 0.9961, 0.9702, 0.9577], ["O", 0.1994, 0.7093, 0.7169], ["O", 0.7987, 0.6391, 0.9581], ["Zr", 0.4109, 0.0167, 0.8104], ["N", 0.583, 0.0162, 0.9033], ["Zr", 0.1554, 0.1375, 0.9372], ["Zr", 0.4491, 0.8778, 0.8716], ["O", 0.2405, 0.1128, 0.8989], ["O", 0.4629, 0.4465, 0.8986], ["Zr", 0.016, 0.4272, 0.8597], ["O", 0.8125, 0.0148, 0.7647], ["O", 0.5775, 0.0101, 0.776], ["O", 0.3218, 0.523, 0.7131], ["O", 0.154, 0.4136, 0.766], ["O", 0.0238, 0.8115, 0.9101], ["Zr", 0.9942, 0.3236, 0.9323], ["O", 0.3297, 0.7254, 0.9587], ["N", 0.2235, 0.0045, 0.8185], ["O", 0.3242, 0.1763, 0.9601], ["O", 0.6583, 0.3391, 0.9621], ["O", 0.4544, 0.7266, 0.9044], ["N", 0.5876, 0.0243, 0.8371], ["O", 0.5054, 0.8756, 0.7176], ["O", 0.0037, 0.1613, 0.9098], ["Zr", 0.6043, 0.8452, 0.7538], ["O", 0.1478, 0.9963, 0.7136], ["Zr", 0.6284, 0.1913, 0.7538], ["O", 0.1013, 0.0375, 0.77], ["Zr", 0.0033, 0.8234, 0.6818], ["O", 0.5628, 0.6366, 0.7451], ["O", 0.8221, 0.193, 0.9604], ["Zr", 0.5027, 0.3776, 0.8095], ["O", 0.6164, 0.5067, 0.7084], ["O", 0.0619, 0.0726, 0.8551], ["O", 0.322, 0.2852, 0.7206], ["O", 0.9522, 0.5559, 0.8841], ["O", 0.604, 0.8025, 0.7985], ["Zr", 0.6553, 0.1828, 0.9357], ["Zr", 0.5037, 0.3248, 0.6879], ["O", 0.1585, 0.3342, 0.6651], ["Zr", 0.7626, 0.0707, 0.8079], ["O", 0.0265, 0.6265, 0.7736], ["Zr", 0.8031, 0.5613, 0.8603], ["O", 0.7083, 0.5328, 0.7935], ["O", 0.8897, 0.4721, 0.8323], ["O", 0.619, 0.3492, 0.8494], ["O", 0.3653, 0.6735, 0.7663], ["O", 0.4984, 0.5012, 0.96], ["O", 0.3423, 0.2933, 0.8395], ["N", 0.8158, 0.2655, 0.7809], ["O", 0.7415, 0.876, 0.7169], ["Zr", 0.6804, 0.9894, 0.6874], ["O", 0.0024, 0.3899, 0.7172], ["Zr", 0.94, 0.9422, 0.7421], ["Zr", 0.5192, 0.8496, 0.9397], ["O", 0.0144, 0.0001, 0.6636], ["O", 0.6685, 0.3295, 0.6655], ["O", 0.4733, 0.1618, 0.7196]]}, "structure_after_r2scan": {"lattice_angstrom": [[9.567, 5.524, 0.0], [-9.567, 5.524, 0.0], [0.0, 0.0, 45.078]], "sites_fractional": [["Ga", 0.0017, 0.5003, 0.622], ["Ga", 0.1723, 0.834, 0.622], ["Ga", 0.0009, 0.9998, 0.6215], ["Ga", 0.1673, 0.3364, 0.6233], ["Ga", 0.3369, 0.6672, 0.6228], ["Ga", 0.3326, 0.1667, 0.6228], ["Ga", 0.4978, 0.4958, 0.6212], ["Ga", 0.6657, 0.8305, 0.6209], ["Ga", 0.5041, 0.0001, 0.6238], ["Ga", 0.6683, 0.331, 0.6226], ["Ga", 0.8335, 0.6654, 0.6212], ["Ga", 0.8362, 0.1664, 0.6226], ["N", 0.1688, 0.6666, 0.6084], ["N", 0.3375, 0.0023, 0.6091], ["N", 0.1675, 0.1687, 0.6086], ["N", 0.3331, 0.4993, 0.6078], ["N", 0.4999, 0.8338, 0.6077], ["N", 0.5015, 0.3299, 0.6082], ["N", 0.6658, 0.6635, 0.6077], ["N", 0.8345, 0.9981, 0.608], ["N", 0.6679, 0.1659, 0.6082], ["N", 0.8336, 0.498, 0.6084], ["N", 0.0044, 0.8343, 0.6079], ["N", 0.0016, 0.3339, 0.6079], ["Ga", 0.1671, 0.6665, 0.5651], ["Ga", 0.3345, 0.0006, 0.5654], ["Ga", 0.167, 0.1676, 0.5652], ["Ga", 0.3328, 0.4999, 0.5649], ["Ga", 0.4994, 0.8336, 0.5649], ["Ga", 0.5004, 0.3326, 0.565], ["Ga", 0.6664, 0.6663, 0.5646], ["Ga", 0.8335, 0.0001, 0.5648], ["Ga", 0.6665, 0.1663, 0.5652], ["Ga", 0.8332, 0.4993, 0.565], ["Ga", 0.0009, 0.8337, 0.5648], ["Ga", 0.0004, 0.3332, 0.565], ["N", 0.0, 0.5, 0.5506], ["N", 0.1667, 0.8333, 0.5506], ["N", 0.0, 0.0, 0.5506], ["N", 0.1667, 0.3333, 0.5506], ["N", 0.3333, 0.6667, 0.5506], ["N", 0.3333, 0.1667, 0.5506], ["N", 0.5, 0.5, 0.5506], ["N", 0.6667, 0.8333, 0.5506], ["N", 0.5, 0.0, 0.5506], ["N", 0.6667, 0.3333, 0.5506], ["N", 0.8333, 0.6667, 0.5506], ["N", 0.8333, 0.1667, 0.5506], ["Ga", 0.0, 0.5, 0.5072], ["Ga", 0.1667, 0.8333, 0.5072], ["Ga", 0.0, 0.0, 0.5072], ["Ga", 0.1667, 0.3333, 0.5072], ["Ga", 0.3333, 0.6667, 0.5072], ["Ga", 0.3333, 0.1667, 0.5072], ["Ga", 0.5, 0.5, 0.5072], ["Ga", 0.6667, 0.8333, 0.5072], ["Ga", 0.5, 0.0, 0.5072], ["Ga", 0.6667, 0.3333, 0.5072], ["Ga", 0.8333, 0.6667, 0.5072], ["Ga", 0.8333, 0.1667, 0.5072], ["N", 0.1667, 0.6667, 0.493], ["N", 0.3333, 1.0, 0.493], ["N", 0.1667, 0.1667, 0.493], ["N", 0.3333, 0.5, 0.493], ["N", 0.5, 0.8333, 0.493], ["N", 0.5, 0.3333, 0.493], ["N", 0.6667, 0.6667, 0.493], ["N", 0.8333, 1.0, 0.493], ["N", 0.6667, 0.1667, 0.493], ["N", 0.8333, 0.5, 0.493], ["N", 0.0, 0.8333, 0.493], ["N", 1.0, 0.3333, 0.493], ["Ga", 0.1667, 0.6667, 0.4496], ["Ga", 0.3333, 1.0, 0.4496], ["Ga", 0.1667, 0.1667, 0.4496], ["Ga", 0.3333, 0.5, 0.4496], ["Ga", 0.5, 0.8333, 0.4496], ["Ga", 0.5, 0.3333, 0.4496], ["Ga", 0.6667, 0.6667, 0.4496], ["Ga", 0.8333, 1.0, 0.4496], ["Ga", 0.6667, 0.1667, 0.4496], ["Ga", 0.8333, 0.5, 0.4496], ["Ga", 0.0, 0.8333, 0.4496], ["Ga", 1.0, 0.3333, 0.4496], ["N", 0.0, 0.5, 0.4354], ["N", 0.1667, 0.8333, 0.4354], ["N", 0.0, 0.0, 0.4354], ["N", 0.1667, 0.3333, 0.4354], ["N", 0.3333, 0.6667, 0.4354], ["N", 0.3333, 0.1667, 0.4354], ["N", 0.5, 0.5, 0.4354], ["N", 0.6667, 0.8333, 0.4354], ["N", 0.5, 0.0, 0.4354], ["N", 0.6667, 0.3333, 0.4354], ["N", 0.8333, 0.6667, 0.4354], ["N", 0.8333, 0.1667, 0.4354], ["Ga", 0.0, 0.5, 0.392], ["Ga", 0.1667, 0.8333, 0.392], ["Ga", 0.0, 0.0, 0.392], ["Ga", 0.1667, 0.3333, 0.392], ["Ga", 0.3333, 0.6667, 0.392], ["Ga", 0.3333, 0.1667, 0.392], ["Ga", 0.5, 0.5, 0.392], ["Ga", 0.6667, 0.8333, 0.392], ["Ga", 0.5, 0.0, 0.392], ["Ga", 0.6667, 0.3333, 0.392], ["Ga", 0.8333, 0.6667, 0.392], ["Ga", 0.8333, 0.1667, 0.392], ["N", 0.1667, 0.6667, 0.3778], ["N", 0.3333, 1.0, 0.3778], ["N", 0.1667, 0.1667, 0.3778], ["N", 0.3333, 0.5, 0.3778], ["N", 0.5, 0.8333, 0.3778], ["N", 0.5, 0.3333, 0.3778], ["N", 0.6667, 0.6667, 0.3778], ["N", 0.8333, 1.0, 0.3778], ["N", 0.6667, 0.1667, 0.3778], ["N", 0.8333, 0.5, 0.3778], ["N", 0.0, 0.8333, 0.3778], ["N", 1.0, 0.3333, 0.3778], ["H", 0.3333, 1.0, 0.3551], ["H", 0.1667, 0.1667, 0.3551], ["H", 0.3333, 0.5, 0.3551], ["H", 0.5, 0.8333, 0.3551], ["H", 0.6667, 0.6667, 0.3551], ["H", 0.6667, 0.1667, 0.3551], ["H", 0.8333, 0.5, 0.3551], ["H", 0.0, 0.8333, 0.3551], ["H", 1.0, 0.3333, 0.3551], ["Ga", 0.9996, 0.4991, 0.9971], ["Ga", 0.1647, 0.8345, 0.007], ["Ga", 0.9984, 0.9981, 0.9981], ["Ga", 0.1645, 0.3309, 0.9995], ["Ga", 0.3304, 0.672, 0.9977], ["Ga", 0.334, 0.1716, 0.9997], ["Ga", 0.4974, 0.5016, 0.9999], ["Ga", 0.6698, 0.8331, 0.9999], ["Ga", 0.502, 0.0023, 0.0025], ["Ga", 0.6651, 0.3352, 0.0026], ["Ga", 0.8272, 0.6609, 0.999], ["Ga", 0.8324, 0.1689, 0.0005], ["N", 0.1636, 0.6661, 0.0139], ["N", 0.333, 0.002, 0.0143], ["N", 0.1641, 0.1649, 0.0145], ["N", 0.3294, 0.5034, 0.0126], ["N", 0.5008, 0.8328, 0.0141], ["N", 0.4983, 0.3359, 0.0153], ["N", 0.666, 0.6666, 0.0146], ["N", 0.834, 0.0019, 0.0137], ["N", 0.6669, 0.1693, 0.0158], ["N", 0.8365, 0.501, 0.0138], ["N", 0.9945, 0.8289, 0.0142], ["N", 0.0005, 0.3358, 0.0139], ["Ga", 0.1662, 0.6643, 0.0577], ["Ga", 0.3347, 0.0022, 0.0583], ["Ga", 0.1659, 0.1665, 0.0572], ["Ga", 0.3326, 0.5003, 0.0566], ["Ga", 0.5003, 0.8323, 0.0573], ["Ga", 0.4995, 0.3339, 0.0579], ["Ga", 0.6665, 0.6665, 0.0575], ["Ga", 0.8335, 0.0004, 0.057], ["Ga", 0.6676, 0.1675, 0.0583], ["Ga", 0.8349, 0.5009, 0.0571], ["Ga", 0.9971, 0.8328, 0.0579], ["Ga", 0.0003, 0.3339, 0.057], ["N", 0.0, 0.5, 0.0718], ["N", 0.1667, 0.8333, 0.0718], ["N", 0.0, 0.0, 0.0718], ["N", 0.1667, 0.3333, 0.0718], ["N", 0.3333, 0.6667, 0.0718], ["N", 0.3333, 0.1667, 0.0718], ["N", 0.5, 0.5, 0.0718], ["N", 0.6667, 0.8333, 0.0718], ["N", 0.5, 0.0, 0.0718], ["N", 0.6667, 0.3333, 0.0718], ["N", 0.8333, 0.6667, 0.0718], ["N", 0.8333, 0.1667, 0.0718], ["Ga", 0.0, 0.5, 0.1152], ["Ga", 0.1667, 0.8333, 0.1152], ["Ga", 0.0, 0.0, 0.1152], ["Ga", 0.1667, 0.3333, 0.1152], ["Ga", 0.3333, 0.6667, 0.1152], ["Ga", 0.3333, 0.1667, 0.1152], ["Ga", 0.5, 0.5, 0.1152], ["Ga", 0.6667, 0.8333, 0.1152], ["Ga", 0.5, 0.0, 0.1152], ["Ga", 0.6667, 0.3333, 0.1152], ["Ga", 0.8333, 0.6667, 0.1152], ["Ga", 0.8333, 0.1667, 0.1152], ["N", 0.1667, 0.6667, 0.1294], ["N", 0.3333, 1.0, 0.1294], ["N", 0.1667, 0.1667, 0.1294], ["N", 0.3333, 0.5, 0.1294], ["N", 0.5, 0.8333, 0.1294], ["N", 0.5, 0.3333, 0.1294], ["N", 0.6667, 0.6667, 0.1294], ["N", 0.8333, 1.0, 0.1294], ["N", 0.6667, 0.1667, 0.1294], ["N", 0.8333, 0.5, 0.1294], ["N", 0.0, 0.8333, 0.1294], ["N", 1.0, 0.3333, 0.1294], ["Ga", 0.1667, 0.6667, 0.1728], ["Ga", 0.3333, 1.0, 0.1728], ["Ga", 0.1667, 0.1667, 0.1728], ["Ga", 0.3333, 0.5, 0.1728], ["Ga", 0.5, 0.8333, 0.1728], ["Ga", 0.5, 0.3333, 0.1728], ["Ga", 0.6667, 0.6667, 0.1728], ["Ga", 0.8333, 1.0, 0.1728], ["Ga", 0.6667, 0.1667, 0.1728], ["Ga", 0.8333, 0.5, 0.1728], ["Ga", 0.0, 0.8333, 0.1728], ["Ga", 1.0, 0.3333, 0.1728], ["N", 0.0, 0.5, 0.187], ["N", 0.1667, 0.8333, 0.187], ["N", 0.0, 0.0, 0.187], ["N", 0.1667, 0.3333, 0.187], ["N", 0.3333, 0.6667, 0.187], ["N", 0.3333, 0.1667, 0.187], ["N", 0.5, 0.5, 0.187], ["N", 0.6667, 0.8333, 0.187], ["N", 0.5, 0.0, 0.187], ["N", 0.6667, 0.3333, 0.187], ["N", 0.8333, 0.6667, 0.187], ["N", 0.8333, 0.1667, 0.187], ["Ga", 0.0, 0.5, 0.2305], ["Ga", 0.1667, 0.8333, 0.2305], ["Ga", 0.0, 0.0, 0.2305], ["Ga", 0.1667, 0.3333, 0.2305], ["Ga", 0.3333, 0.6667, 0.2305], ["Ga", 0.3333, 0.1667, 0.2305], ["Ga", 0.5, 0.5, 0.2305], ["Ga", 0.6667, 0.8333, 0.2305], ["Ga", 0.5, 0.0, 0.2305], ["Ga", 0.6667, 0.3333, 0.2305], ["Ga", 0.8333, 0.6667, 0.2305], ["Ga", 0.8333, 0.1667, 0.2305], ["N", 0.1667, 0.6667, 0.2447], ["N", 0.3333, 1.0, 0.2447], ["N", 0.1667, 0.1667, 0.2447], ["N", 0.3333, 0.5, 0.2447], ["N", 0.5, 0.8333, 0.2447], ["N", 0.5, 0.3333, 0.2447], ["N", 0.6667, 0.6667, 0.2447], ["N", 0.8333, 1.0, 0.2447], ["N", 0.6667, 0.1667, 0.2447], ["N", 0.8333, 0.5, 0.2447], ["N", 0.0, 0.8333, 0.2447], ["N", 1.0, 0.3333, 0.2447], ["H", 0.3333, 1.0, 0.2673], ["H", 0.1667, 0.1667, 0.2673], ["H", 0.3333, 0.5, 0.2673], ["H", 0.5, 0.8333, 0.2673], ["H", 0.6667, 0.6667, 0.2673], ["H", 0.6667, 0.1667, 0.2673], ["H", 0.8333, 0.5, 0.2673], ["H", 0.0, 0.8333, 0.2673], ["H", 1.0, 0.3333, 0.2673], ["Zr", 0.1564, 0.1809, 0.6891], ["Zr", 0.3474, 0.4678, 0.7546], ["O", 0.3196, 0.8015, 0.8081], ["O", 0.7462, 0.4212, 0.7462], ["Zr", 0.6128, 0.4593, 0.9343], ["O", 0.9116, 0.7529, 0.7223], ["Zr", 0.1595, 0.1436, 0.8134], ["Zr", 0.5716, 0.6517, 0.8835], ["Zr", 0.7537, 0.7557, 0.8142], ["O", 0.0165, 0.1438, 0.7224], ["O", 0.1158, 0.4687, 0.9005], ["O", 0.4206, 0.0735, 0.8616], ["O", 0.7353, 0.1617, 0.7182], ["O", 0.4862, 0.4737, 0.6615], ["O", 0.5766, 0.278, 0.9071], ["O", 0.7309, 0.6071, 0.9019], ["Zr", 0.842, 0.32, 0.6872], ["O", 0.4864, 0.7273, 0.8514], ["O", 0.9139, 0.7494, 0.8418], ["O", 0.5254, 0.0175, 0.9622], ["O", 0.8222, 0.2837, 0.9064], ["O", 0.3368, 0.6556, 0.6634], ["O", 0.3288, 0.1794, 0.6645], ["O", 0.447, 0.5242, 0.7979], ["Zr", 0.7365, 0.6025, 0.7438], ["O", 0.5139, 0.9951, 0.6649], ["Zr", 0.6695, 0.1911, 0.8675], ["O", 0.6352, 0.5992, 0.8452], ["Zr", 0.8612, 0.4673, 0.7879], ["O", 0.8159, 0.942, 0.8329], ["N", 0.4975, 0.2108, 0.785], ["O", 0.8535, 0.6843, 0.6612], ["O", 0.1403, 0.2997, 0.9588], ["Zr", 0.3769, 0.6516, 0.8139], ["Zr", 0.228, 0.7419, 0.7625], ["O", 0.2522, 0.8043, 0.8832], ["Zr", 0.4153, 0.2514, 0.8778], ["O", 0.0034, 0.1847, 0.7994], ["Zr", 0.975, 0.251, 0.7566], ["O", 0.0227, 0.5032, 0.9562], ["O", 0.8231, 0.7844, 0.772], ["Er", 0.1435, 0.9196, 0.8653], ["N", 0.83, 0.1634, 0.6639], ["Er", 0.5275, 0.6447, 0.6913], ["O", 0.3114, 0.9449, 0.755], ["O", 0.7649, 0.8556, 0.8954], ["O", 0.1907, 0.5156, 0.8341], ["Er", 0.1152, 0.6617, 0.9169], ["O", 0.6713, 0.8302, 0.9586], ["O", 0.3156, 0.2851, 0.7796], ["Zr", 0.8946, 0.0535, 0.8727], ["Er", 0.3552, 0.9313, 0.6995], ["Zr", 0.176, 0.5441, 0.6923], ["N", 0.8653, 0.2089, 0.8524], ["Zr", 0.3025, 0.1286, 0.751], ["O", 0.0031, 0.4915, 0.6633], ["Zr", 0.8673, 0.8071, 0.9297], ["O", 0.1832, 0.8401, 0.6638], ["O", 0.6506, 0.824, 0.6613], ["N", 0.0028, 0.9696, 0.9574], ["O", 0.203, 0.7131, 0.7168], ["O", 0.7999, 0.6396, 0.9581], ["Zr", 0.4146, 0.02, 0.8109], ["N", 0.5871, 0.018, 0.9033], ["Zr", 0.1598, 0.1387, 0.9369], ["Zr", 0.4524, 0.881, 0.8717], ["O", 0.2436, 0.1112, 0.8987], ["O", 0.4672, 0.4462, 0.8982], ["Zr", 0.0222, 0.4299, 0.8589], ["O", 0.8176, 0.0183, 0.7648], ["O", 0.581, 0.0115, 0.7757], ["O", 0.3246, 0.5237, 0.7128], ["O", 0.1586, 0.4185, 0.7658], ["O", 0.0259, 0.8097, 0.9095], ["Zr", 0.9987, 0.3252, 0.9319], ["O", 0.3308, 0.7266, 0.9586], ["N", 0.226, 0.0036, 0.8194], ["O", 0.3289, 0.1786, 0.9599], ["O", 0.6596, 0.3394, 0.9619], ["O", 0.4594, 0.7288, 0.9043], ["N", 0.5927, 0.0282, 0.8371], ["O", 0.508, 0.8736, 0.7171], ["O", 0.0088, 0.1631, 0.9096], ["Zr", 0.6089, 0.8475, 0.754], ["O", 0.151, 0.9995, 0.7134], ["Zr", 0.6315, 0.1928, 0.7538], ["O", 0.1053, 0.0395, 0.7701], ["Zr", 0.0116, 0.8257, 0.6825], ["O", 0.565, 0.6381, 0.7443], ["O", 0.8264, 0.1945, 0.9602], ["Zr", 0.5055, 0.3798, 0.8094], ["O", 0.6213, 0.5104, 0.7078], ["O", 0.0656, 0.0711, 0.8552], ["O", 0.3255, 0.2877, 0.7203], ["O", 0.9577, 0.5571, 0.8837], ["O", 0.6089, 0.8059, 0.7986], ["Zr", 0.6591, 0.1836, 0.9356], ["Zr", 0.5059, 0.3267, 0.6881], ["O", 0.1601, 0.3336, 0.6648], ["Zr", 0.7664, 0.0723, 0.8079], ["O", 0.0301, 0.628, 0.7733], ["Zr", 0.8077, 0.5632, 0.8602], ["O", 0.711, 0.5345, 0.7933], ["O", 0.8914, 0.4715, 0.832], ["O", 0.6207, 0.3495, 0.8493], ["O", 0.3709, 0.6771, 0.766], ["O", 0.5003, 0.502, 0.9597], ["O", 0.3461, 0.294, 0.8395], ["N", 0.8194, 0.2675, 0.7804], ["O", 0.746, 0.8784, 0.717], ["Zr", 0.6826, 0.9883, 0.6875], ["O", 0.0046, 0.3907, 0.7169], ["Zr", 0.9438, 0.9446, 0.7424], ["Zr", 0.52, 0.8496, 0.9397], ["O", 0.02, 0.0004, 0.6633], ["O", 0.6689, 0.3287, 0.6652], ["O", 0.4751, 0.1609, 0.719]]}, "definitions": "The barrier for holes is the channel's valence edge less the insulator's, and that for electrons is the insulator's conduction edge less the channel's. By our own rule, the glass's valence edge passes over one filled level for every 20 anions, which in oxides usually puts it 0.2 to 0.7 eV under the highest, and with nitrogen can put it further. Its conduction edge passes over up to as many empty levels that are spread over fewer than ten atoms.", "run_times": ["r²SCAN and HSE06 on the channel's crystal in our DFT code (4 atoms): 11 s on 16 vCPUs (Intel Xeon).", "melt, quench and vibrations of the glass with PET-MAD, 6 runs (100 atoms): 1,784 to 2,529 s each on 4 vCPUs (AMD EPYC).", "r²SCAN relaxation of the glass in our DFT code, 6 runs (100 atoms): 247 to 504 s each on 16 vCPUs (AMD EPYC, Intel Xeon).", "levels of the glass in our DFT code, once with HSE06 and twice with dielectric-dependent PBE0, 6 runs (100 atoms): 262 to 524 s each on 16 vCPUs (AMD EPYC, Intel Xeon).", "melt and quench of the insulator on the channel with PET-MAD, 10 runs (285 atoms): 792 to 3,002 s each on 16 vCPUs (AMD EPYC, Intel Xeon).", "r²SCAN relaxation of the stack in our DFT code, 10 runs (375 atoms): 328 to 836 s each on 16 vCPUs (AMD EPYC, Intel Xeon)."]}